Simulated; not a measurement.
{"formula": "SrIrF5", "space_group": "C2/c", "property": "relaxed structure and formation energy", "method": {"name": "r²SCAN", "program": "our DFT code", "known_error": "On oxides and halides in our tests, it missed measured formation enthalpies by 0.07 eV per atom and volumes by 1% on average. Its competing phases and elements may have used any of our builds. Put on one zero, their energies agreed within 0.13 meV per atom in nine of ten, but about one magnetic run in fifty ended in another state."}, "notes": ["A learned potential took the relaxation's first steps, and DFT finished it. No distortion of lower symmetry was looked for, except any that an order of spins or orbitals brings, so the crystal may be unstable against one.", "The values with spin–orbit coupling rest on a further run, with no atom moved. All the others leave it out. In our tests on six compounds, our DFT code and VASP differed by 0.01 eV per atom on average in the coupling's effect on the formation energy.", "The hull is built from a list of measured and predicted phases of these elements, in the same method. Most of those were relaxed by a learned potential and then loosely by DFT, which in a few left the potential's cell as it was.", "In our tests the cohesive energies of 22 transition metals missed by 0.4 eV per atom on average, and a compound carries its elements' errors in proportion.", "A label such as F1 counts that element's sites, in the structure's order.", "The formation energy is relative to fcc Sr (ferromagnetic in r²SCAN, unlike the real metal; the moments lower that metal by about 8 meV per Sr atom), fcc Ir and F₂ molecules.", "Our list of phases has no other structure of this formula, so none was compared.", "In our tests on compounds of Rh, Ir, Pd, Pt or Au with oxygen or a halogen, the gap in r²SCAN was typically 30 to 50% narrower than HSE06's, which may itself be too wide.", "With spin–orbit coupling a gap in r²SCAN is usually too narrow, so it needn't be nearer the real one than the gap without."], "structure": {"cell": {"a": 9.494, "b": 6.921, "c": 7.804, "beta": 114.22}, "sites": [["Sr", "4e", 0, 0.4585, 0.25], ["Ir", "4a", 0, 0, 0], ["F", "4e", 0, 0.0863, 0.25], ["F", "8f", 0.0105, 0.2886, 0.9721], ["F", "8f", 0.229, 0.0237, 0.6176]], "relaxed_in": "r²SCAN", "before_relaxation": {"source": "a calculated one from the Alexandria database", "space_group": "C2/c", "cell": {"a": 9.58, "b": 6.998, "c": 7.898, "beta": 114.23}, "sites": [["Sr", "4e", 0, 0.4602, 0.25], ["Ir", "4a", 0, 0, 0], ["F", "4e", 0, 0.0845, 0.25], ["F", "8f", 0.01, 0.289, 0.9729], ["F", "8f", 0.2297, 0.0229, 0.6182]]}}, "values": {"formation_energy_eV_per_atom": -2.66, "energy_above_hull_meV_per_atom": 94, "cohesive_energy_eV_per_atom": 4.56, "band_gap_eV": 1.33, "gap_is_direct": true, "least_direct_gap_eV": 1.33, "density_g_per_cm3": 5.32, "volume_Å3_per_atom": 16.7, "magnetic_order": "none", "formation_energy_with_spin_orbit_eV_per_atom": -2.678, "band_gap_with_spin_orbit_eV": 1.2, "least_direct_gap_with_spin_orbit_eV": 1.2, "dimensions_of_bonding": 3, "is_polar": false, "nearest_neighbours_Å": {"Ir–F": 1.99, "Sr–F": 2.35}, "neighbours": {"Sr": "7 F at 2.35 to 2.58 Å [distorted SrF₇ pentagonal bipyramid]", "Ir": "6 F (2 at 1.99, 2 at 2.02 and 2 at 2.04 Å) [IrF₆ octahedron, angles 80 to 100°]", "F1": "2 Ir at 2.04 Å (146° apart) and 1 Sr at 2.58 Å", "F2": "1 Ir at 2.02 Å and 2 Sr at 2.44 and 2.50 Å", "F3": "1 Ir at 1.99 Å and 1 Sr at 2.35 Å"}, "shortest_distances_of_other_pairs_Å": {"Sr–Ir": 3.72, "Ir–Ir": 3.9, "Sr–Sr": 3.94}, "lowest_mixture_of_other_formulas": [{"formula": "SrIrF6", "space_group": "P-1", "share_of_atoms": 0.857, "formation_energy_eV_per_atom": -2.683, "structure_is_by_analogy": true}, {"formula": "SrF2", "space_group": "Fm-3m", "share_of_atoms": 0.107, "formation_energy_eV_per_atom": -4.24, "structure_is_from": "the Materials Project"}, {"formula": "Ir", "share_of_atoms": 0.036}], "energy_above_that_mixture_meV_per_atom": 94}, "notes_on_the_results": {"notes": ["Through its 7 F, Sr shares edges with 2 Sr and 2 Ir, and corners with 4 Ir. Through its 6 F, Ir shares edges with 2 Sr, and corners with 4 Sr and 2 Ir (Ir–F–Ir 146°).", "No moments survive from a start with parallel spins.", "The band gap is direct, at the zone-boundary point k = (1, 0, 0). Here k is in the reciprocal axes of the conventional cell."]}, "run_times": {"relaxation_and_ground_state": ["The learned potential PET-MAD, first guess at the structure, which DFT may not use (14 atoms): 15 s on 4 vCPUs (AMD EPYC).", "Our DFT code, r²SCAN single point, 2 runs (14 atoms): 8 s (32 k-points) and 15 s (45 k-points, spin-polarised) on 4 vCPUs (AMD EPYC).", "Our DFT code, r²SCAN single point (14 atoms, 192 k-points): 9 s on 16 vCPUs (AMD EPYC).", "Our DFT code, r²SCAN relaxation (14 atoms, 45 k-points, 5 steps): 7 s on 16 vCPUs (AMD EPYC).", "Our DFT code, r²SCAN single point with band energies (14 atoms, 45 k-points, bands at 106 k-points): 12 s on 16 vCPUs (AMD EPYC).", "Our DFT code, r²SCAN single point with band energies, 2 runs (14 atoms, 45 k-points): 9 s (bands at 8 k-points) and 13 s (bands at 39 k-points) on 4 vCPUs (AMD EPYC).", "Our DFT code, r²SCAN+SOC single point with band energies, 2 runs (14 atoms, 32 k-points): 12 s (bands at 10 k-points) and 13 s (with a search for the band edges over many further k-points) on 16 vCPUs (AMD EPYC).", "Together these used 18 vCPU-minutes."]}}